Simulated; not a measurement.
{"material": "amorphous SiO₂/largely crystalline HfO₂ with an oxide layer of 50% In and 50% Sc", "family": "dipole layers between amorphous silica and largely crystalline hafnia", "design": {"dopant": "In", "codopant": "Sc", "share": 50}, "added_cations_1e14_per_cm2": {"In": 3.63, "Sc": 3.63}, "method": "Learned potentials made this structure. NEP89 quenched the two films, and PET-MAD relaxed them, and then, with every mass set to 25 u, melted the middle of the stack at 5000 K, held it at 3200 K for 4.5 ps, cooled it to 1400 K in 9 ps and then to 100 K, and relaxed it. r²SCAN at 500 eV (PAW, Γ point, dipole correction) then relaxed it for up to 12 steps, towards 0.12 eV/Å. Atoms tagged 0 stayed where the potentials put them, and those tagged 2 moved as one body. The undoped stacks' and crystalline oxides' values were calculated beforehand in the DFT code, with the same PAW files. A threshold shift is the vacuum step of a blank, which is the same stack with a layer of HfO₂, less this stack's.", "check_against_measurements": "This method missed its check: for six elements, differences between mean shifts were 0.32 V off, where 0.25 was allowed and predicting no change gives 0.44. That supports a large change's direction, and not its size. The other quantities are unchecked. No measured shift was compared for In. Measured with Sc alone, in other stacks: −0.05 V for a whole film of its oxide, with fixed charge taken out (Adachi et al., ECS Transactions 11(4), 157, 2007).", "limits": "There is no silicon channel, gate metal or fixed charge, and the layer was put at the interface by hand. The potentials have no explicit long-range electrostatics. PET-MAD's energies favour large dipoles more than r²SCAN's do, so it probably exaggerates differences between layers. The slab's free faces can set its gap. The melt's height is fixed by an assumed volume for each oxide, which the added thickness mostly repeats.", "note": "This is one small glass. Its step scatters from glass to glass by 0.6 to 1.2 V, depending on the layer, so only the mean of many is a prediction. A state's shares are as the DFT code divides it among the atoms, and another division would give other shares.", "zero_of_the_shifts": "The blank only adds HfO₂ to HfO₂, which should shift nothing, yet its vacuum step lies 0.26 ± 0.05 V from that of the stack with no layer, for an unknown cause. So the zero of these shifts is unsure by about that much, and those from the blank were mostly more negative than the measured ones. This layer's mean shift is negative from the blank and positive from the stack with no layer, so the calculation doesn't show which way it moves a threshold.", "threshold_shift_of_all_cells_V": {"mean": -0.08, "standard_error": 0.066, "cells": 127, "mean_from_the_stack_with_no_layer": 0.192}, "r2SCAN": {"vacuum_step_hafnia_less_silica_eV": -1.677, "slab_gap_eV": 2.832, "highest_filled_state_shares": {"Si": 0.02, "O": 0.96, "Hf": 0.01, "In": 0.01, "Sc": 0.0}, "lowest_empty_state_shares": {"Si": 0.0, "O": 0.49, "Hf": 0.1, "In": 0.4, "Sc": 0.01}, "threshold_shift_V": 0.826, "largest_force_left_eV_per_angstrom": 0.05, "dopants": {"In": {"effective_coordination_number": 4.56, "oxygen_bond_angstrom": 2.134, "share_of_its_oxygens_on_Si": 0.12, "share_of_its_oxygens_on_Hf": 0.88}, "Sc": {"effective_coordination_number": 4.29, "oxygen_bond_angstrom": 2.046, "share_of_its_oxygens_on_Si": 0.26, "share_of_its_oxygens_on_Hf": 0.79}}, "Si_O_Si_bridges": 43, "oxygens_on_one_Si": 10, "O_O_bonds": 0}, "structure_from_the_learned_potentials": {"cell_angstrom": [10.5, 10.5, 29.0], "elements": "Si O Si O O O O O O Si O O O O Si Si O Si O Si O O O O Si O Si Si O O Si O O Si Si Si O O O Si O Si O O O Si Si Si Si O O O O O O O O O O O Si Si O O Si O O Si O O O O O O O Hf Hf O O Hf O O O Hf O O Hf O Hf O O Hf O Hf O O Hf Hf O O Hf O O Hf O O O O Hf Hf Hf O O O O O Hf O Hf O O O O O O O O Hf Hf O O O Hf Hf Hf O O O O O O Hf Hf O O O O O In O O O In O Sc Sc O In Sc O O O In Sc", "tags": "00010100001101010001111001111001111101100101001000011001000111011110001111212111112121212121211111221211212122221112212222211211122122121222122211111111111111111111", "positions_angstrom": [[9.522, 5.212, 6.648], [1.116, 10.161, 7.858], [8.882, 2.516, 6.641], [2.694, 9.392, 12.136], [2.77, 6.05, 5.815], [9.573, 1.173, 13.772], [8.828, 3.955, 5.864], [6.67, 3.954, 9.214], [2.35, 8.626, 5.933], [1.227, 9.735, 6.268], [10.137, 5.697, 12.318], [7.54, 5.484, 12.625], [7.623, 1.512, 6.374], [4.451, 8.282, 10.319], [9.323, 7.994, 6.587], [3.378, 4.447, 9.396], [2.025, 3.406, 5.553], [4.542, 7.228, 9.098], [2.175, 1.933, 7.604], [2.158, 0.25, 11.458], [8.962, 1.206, 10.958], [0.84, 1.949, 9.71], [3.747, 1.88, 14.784], [5.944, 7.46, 8.28], [6.15, 8.318, 6.9], [4.926, 10.253, 12.051], [8.704, 5.609, 11.52], [9.784, 7.769, 9.721], [2.504, 0.075, 9.867], [8.635, 5.38, 8.015], [1.447, 2.0, 6.146], [7.082, 10.097, 10.844], [6.087, 2.04, 11.087], [6.262, 0.613, 11.837], [9.992, 1.444, 12.209], [1.478, 2.824, 10.96], [1.71, 0.561, 5.425], [4.242, 3.119, 9.637], [4.539, 7.703, 12.924], [3.375, 7.465, 6.384], [9.518, 6.581, 5.805], [3.207, 3.398, 14.999], [7.717, 8.217, 6.48], [4.263, 5.757, 9.737], [3.365, 7.484, 8.009], [2.111, 4.739, 6.529], [0.713, 6.914, 12.017], [8.258, 4.146, 8.99], [6.875, 0.624, 7.54], [3.033, 4.495, 7.824], [9.944, 7.774, 8.094], [1.513, 3.391, 15.032], [0.232, 2.887, 12.019], [5.924, 9.937, 6.992], [8.842, 2.826, 8.239], [9.556, 9.314, 10.143], [4.935, 7.755, 5.928], [0.576, 4.932, 7.027], [10.242, 9.147, 5.899], [0.662, 7.273, 10.412], [8.43, 10.437, 10.028], [5.772, 2.669, 9.639], [5.98, 1.523, 8.532], [8.606, 6.901, 10.475], [4.212, 8.812, 11.832], [8.846, 4.351, 10.475], [6.81, 0.934, 13.315], [1.67, 0.915, 8.756], [10.326, 1.927, 6.269], [8.086, 10.448, 8.385], [2.086, 4.206, 10.385], [2.182, 6.413, 12.368], [1.794, 8.745, 18.692], [1.716, 6.178, 19.881], [1.558, 4.756, 23.57], [3.394, 6.33, 13.898], [8.563, 6.201, 22.04], [3.269, 0.936, 17.559], [7.253, 0.757, 16.965], [10.3, 5.941, 19.207], [1.39, 0.242, 15.092], [5.143, 6.31, 19.968], [6.806, 2.365, 21.564], [10.452, 2.316, 19.326], [1.551, 2.312, 23.507], [9.981, 7.718, 18.129], [3.307, 3.608, 23.146], [7.861, 9.298, 19.183], [6.808, 3.615, 23.15], [8.668, 5.812, 15.659], [5.061, 10.006, 23.567], [3.294, 0.238, 15.773], [10.305, 7.608, 21.549], [1.482, 7.631, 16.854], [8.779, 1.075, 19.905], [1.486, 0.963, 19.97], [6.996, 0.739, 18.925], [4.921, 7.931, 16.578], [6.811, 10.335, 21.753], [8.564, 10.013, 23.564], [3.292, 1.842, 19.314], [3.311, 5.079, 21.755], [0.117, 8.516, 15.766], [6.835, 7.438, 19.216], [10.307, 10.334, 21.743], [9.637, 3.409, 16.236], [3.306, 2.358, 21.559], [4.983, 8.574, 18.685], [5.061, 0.95, 22.044], [10.311, 8.862, 23.133], [1.559, 0.946, 22.032], [10.3, 2.362, 21.553], [3.046, 8.66, 16.014], [0.78, 5.656, 17.362], [8.494, 6.442, 19.982], [8.559, 2.32, 23.516], [5.061, 6.197, 22.043], [10.327, 0.965, 17.777], [3.312, 8.86, 23.137], [6.821, 7.613, 21.558], [3.314, 7.606, 21.554], [3.313, 10.331, 21.746], [5.055, 4.758, 23.575], [9.56, 4.102, 18.915], [1.71, 3.197, 18.847], [1.56, 7.565, 23.502], [5.142, 0.965, 19.835], [7.881, 4.006, 17.124], [6.951, 0.157, 15.111], [8.57, 7.569, 23.515], [6.81, 5.086, 21.761], [6.875, 7.838, 17.153], [8.559, 0.954, 22.038], [1.56, 6.192, 22.036], [3.332, 7.746, 19.474], [5.054, 2.315, 23.52], [8.322, 9.307, 14.834], [5.066, 7.566, 23.513], [8.56, 4.763, 23.571], [10.31, 5.08, 21.75], [4.291, 3.636, 19.201], [6.816, 8.863, 23.143], [10.306, 3.609, 23.142], [1.562, 10.006, 23.557], [6.91, 5.436, 18.235], [7.072, 2.816, 18.572], [5.232, 9.772, 15.579], [3.401, 6.735, 17.691], [2.846, 4.738, 18.066], [2.57, 1.828, 11.699], [0.173, 8.12, 12.929], [1.817, 6.348, 15.174], [0.201, 1.771, 15.72], [3.738, 4.399, 13.819], [10.398, 9.613, 14.043], [6.864, 5.421, 14.489], [3.67, 3.983, 16.408], [8.726, 7.811, 16.275], [0.243, 4.986, 15.463], [6.804, 3.818, 15.54], [0.613, 0.228, 12.053], [5.211, 6.544, 15.199], [10.08, 9.682, 19.018], [6.097, 4.227, 19.643]]}, "structure_after_r2SCAN": {"cell_angstrom": [10.5, 10.5, 29.0], "elements": "Si O Si O O O O O O Si O O O O Si Si O Si O Si O O O O Si O Si Si O O Si O O Si Si Si O O O Si O Si O O O Si Si Si Si O O O O O O O O O O O Si Si O O Si O O Si O O O O O O O Hf Hf O O Hf O O O Hf O O Hf O Hf O O Hf O Hf O O Hf Hf O O Hf O O Hf O O O O Hf Hf Hf O O O O O Hf O Hf O O O O O O O O Hf Hf O O O Hf Hf Hf O O O O O O Hf Hf O O O O O In O O O In O Sc Sc O In Sc O O O In Sc", "tags": "00010100001101010001111001111001111101100101001000011001000111011110001111212111112121212121211111221211212122221112212222211211122122121222122211111111111111111111", "positions_angstrom": [[9.522, 5.212, 6.648], [1.116, 10.161, 7.858], [8.882, 2.516, 6.641], [2.787, 9.412, 12.093], [2.77, 6.05, 5.815], [9.739, 0.989, 13.758], [8.828, 3.955, 5.864], [6.67, 3.954, 9.214], [2.35, 8.626, 5.933], [1.227, 9.735, 6.268], [10.618, 5.53, 12.038], [8.018, 5.44, 12.63], [7.623, 1.512, 6.374], [4.479, 8.34, 10.257], [9.323, 7.994, 6.587], [3.386, 4.448, 9.39], [2.025, 3.406, 5.553], [4.542, 7.228, 9.098], [2.175, 1.933, 7.604], [2.281, 0.283, 11.404], [8.989, 1.141, 10.954], [0.835, 1.927, 9.72], [4.42, 1.833, 14.299], [5.944, 7.46, 8.28], [6.15, 8.318, 6.9], [4.927, 10.414, 11.954], [9.086, 5.525, 11.451], [9.96, 7.785, 9.706], [2.61, 0.128, 9.817], [8.635, 5.38, 8.015], [1.447, 2.0, 6.146], [7.072, 10.064, 10.752], [6.176, 2.092, 11.058], [6.343, 0.645, 11.746], [10.042, 1.347, 12.172], [1.477, 2.824, 10.952], [1.71, 0.561, 5.425], [4.244, 3.117, 9.633], [4.861, 7.897, 12.837], [3.375, 7.465, 6.384], [9.518, 6.581, 5.805], [3.873, 3.338, 14.481], [7.717, 8.217, 6.48], [4.283, 5.756, 9.733], [3.365, 7.484, 8.009], [2.111, 4.739, 6.529], [1.125, 6.82, 11.806], [8.258, 4.146, 8.99], [6.875, 0.624, 7.54], [3.033, 4.495, 7.824], [9.944, 7.774, 8.094], [2.197, 3.301, 14.648], [0.253, 2.81, 12.047], [5.924, 9.937, 6.992], [8.842, 2.826, 8.239], [9.611, 9.299, 10.145], [4.935, 7.755, 5.928], [0.576, 4.932, 7.027], [10.242, 9.147, 5.899], [0.923, 7.357, 10.262], [8.457, 10.388, 9.998], [5.775, 2.679, 9.623], [5.98, 1.523, 8.532], [8.892, 6.842, 10.491], [4.326, 8.913, 11.75], [8.966, 4.269, 10.423], [7.074, 0.86, 13.138], [1.67, 0.915, 8.756], [10.326, 1.927, 6.269], [8.086, 10.448, 8.385], [2.075, 4.2, 10.356], [2.649, 6.435, 12.072], [2.551, 8.65, 18.364], [2.521, 6.08, 19.519], [2.384, 4.671, 23.183], [3.954, 6.25, 13.561], [9.389, 6.116, 21.653], [4.052, 0.887, 17.061], [8.078, 0.601, 16.665], [11.113, 5.778, 18.866], [2.11, 0.177, 14.624], [5.932, 6.197, 19.586], [7.632, 2.281, 21.177], [11.28, 2.165, 18.957], [2.377, 2.228, 23.12], [10.769, 7.524, 17.787], [4.132, 3.524, 22.759], [8.653, 9.124, 18.756], [7.634, 3.53, 22.763], [9.406, 5.62, 15.452], [5.887, 9.922, 23.179], [4.084, 0.164, 15.275], [11.13, 7.523, 21.162], [2.209, 7.549, 16.514], [9.596, 0.919, 19.533], [2.344, 0.885, 19.592], [7.788, 0.568, 18.596], [5.639, 7.917, 16.198], [7.637, 10.25, 21.366], [9.39, 9.928, 23.177], [4.101, 1.719, 18.856], [4.137, 4.994, 21.367], [0.814, 8.582, 15.584], [7.616, 7.252, 18.824], [11.133, 10.25, 21.356], [10.41, 3.238, 15.93], [4.132, 2.273, 21.171], [5.754, 8.477, 18.303], [5.887, 0.865, 21.657], [11.137, 8.777, 22.745], [2.384, 0.862, 21.644], [11.125, 2.277, 21.166], [3.74, 8.627, 15.692], [1.553, 5.512, 17.014], [9.31, 6.332, 19.608], [9.385, 2.235, 23.129], [5.887, 6.113, 21.656], [11.137, 0.799, 17.44], [4.138, 8.776, 22.749], [7.647, 7.529, 21.171], [4.14, 7.522, 21.167], [4.139, 10.246, 21.359], [5.881, 4.674, 23.187], [10.357, 3.939, 18.586], [2.499, 3.059, 18.352], [2.386, 7.48, 23.115], [5.919, 0.856, 19.454], [8.693, 3.808, 16.869], [7.83, 0.114, 14.776], [9.396, 7.485, 23.128], [7.636, 5.001, 21.374], [7.582, 7.556, 16.758], [9.384, 0.869, 21.651], [2.386, 6.108, 21.649], [4.11, 7.633, 19.09], [5.88, 2.231, 23.133], [8.945, 9.053, 14.5], [5.892, 7.481, 23.126], [9.386, 4.679, 23.184], [11.135, 4.995, 21.363], [5.07, 3.516, 18.709], [7.642, 8.778, 22.755], [11.132, 3.525, 22.755], [2.388, 9.922, 23.17], [7.725, 5.241, 17.956], [7.863, 2.635, 18.296], [6.021, 9.734, 15.273], [4.136, 6.646, 17.306], [3.632, 4.609, 17.558], [2.61, 1.864, 11.679], [0.529, 7.883, 12.844], [2.414, 6.302, 14.825], [1.027, 1.639, 15.478], [4.294, 4.334, 13.257], [10.988, 9.492, 13.802], [7.429, 5.305, 14.459], [4.423, 4.028, 15.818], [9.473, 7.648, 15.958], [0.905, 4.856, 15.143], [7.52, 3.614, 15.363], [0.709, 0.184, 11.927], [5.76, 6.462, 14.849], [10.85, 9.499, 18.623], [6.858, 4.044, 19.315]]}, "run_times": ["melt and quench of 2 cells with the learned potential PET-MAD, 64 runs (164 atoms): 2,557 to 7,213 s each on 4 vCPUs (AMD EPYC, Intel Xeon).", "r²SCAN relaxation, 128 runs (164 atoms): 101 to 719 s each on 16 vCPUs (AMD EPYC, Intel Xeon).", "HSE06 single point, 4 runs (164 atoms): 594 to 761 s each on 16 vCPUs (AMD EPYC, Intel Xeon)."]}